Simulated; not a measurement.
{"formula": "YScFe4B4", "space_group": "P4/mmm", "property": "plasma frequency and Fermi velocity", "method": {"name": "r²SCAN", "program": "The DFT code and BoltzTraP2 26.3.1", "known_error": "In our tests on 28 metals, its plasma frequencies missed the measured ones by 13% in the median and were mostly too high, most of all in the magnets Fe and FeSn, at 1.7 and 2.6 times the measured."}, "notes": ["BoltzTraP2 interpolated the bands from 120 irreducible k-points. The sums over the Fermi surface are at 300 K, without spin–orbit coupling. The plasma frequency is Drude's, unscreened. All electrons are taken to have one mean free path λ, which isn't calculated. Correlations that make electrons heavier are left out.", "These are the figures of the magnetic order that is given, and can change much with that order.", "The remaining notes are on the crystal's structure and ground state.", "r²SCAN puts the magnetic metals Cr, Fe and Co too low in energy beside many of their compounds, so one that has been made can seem unstable, most of all where that element is among its competing phases.", "r²SCAN can give a metal moments that are too large, or that the real one lacks, and can choose the wrong order."], "structure": {"cell": {"a": 3.422, "c": 9.544}, "sites": [["Y", "1a", 0, 0, 0], ["Sc", "1d", 0.5, 0.5, 0.5], ["Fe", "4i", 0, 0.5, 0.2634], ["B", "2g", 0, 0, 0.4034], ["B", "2h", 0.5, 0.5, 0.1377]], "relaxed_in": "r²SCAN", "starting_structure": "a calculated one, made by putting other elements into a structure from the Materials Project or the Crystallography Open Database and relaxing it with the learned potential PET-OMat"}, "values": {"plasma_frequency_eV": 2.78, "rms_fermi_velocity_1e5_m_per_s": 3.21, "resistivity_times_mean_free_path_1e-16_ohm_m2": 21.4, "lowest_plasma_frequency_eV": 1.41, "highest_plasma_frequency_eV": 3.26, "resistivity_times_mean_free_path_along_best_axis_1e-16_ohm_m2": 15.7, "resistivity_times_mean_free_path_along_worst_axis_1e-16_ohm_m2": 78.2}, "ground_state": {"method": "r²SCAN", "program": "dft", "energy_above_hull_meV_per_atom": 60, "magnetic_order": "antiferromagnetic"}, "notes_on_the_results": {"notes": ["The plasma frequency is 3.26 eV in the ab plane and 1.41 along c, with a root mean square of 2.78. On their own k-mesh, these sums have 0.32 states per eV and atom at the Fermi level.", "The resistivity times λ is 15.7 × 10⁻¹⁶ Ω m² in the ab plane and 78.2 along c, with a harmonic mean of 21.4."]}, "run_times": {"this_property": ["r²SCAN single point with band energies, 3 runs (20 atoms, 400 k-points, spin-polarised): from 26 s (bands at 56 k-points) to 73 s (bands at 320 k-points) on 16 vCPUs (AMD EPYC), summing to 2.2 min.", "BoltzTraP2, band interpolation and Boltzmann transport, 2 runs (20 atoms): 6 s (24 bands, 56 irreducible k-points) and 7 s (26 bands, 120 irreducible k-points) on 4 vCPUs (AMD EPYC).", "Together these used 36 vCPU-minutes."]}}